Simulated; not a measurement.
{"formula": "K2SnAs2", "space_group": "Ibam", "property": "band gap", "method": {"name": "HSE06, without phonons or spin–orbit coupling, but for the values that name the coupling", "program": "dft", "known_error": "In our tests on 150 semiconductors to which it gave 1 to 4 eV, HSE06 missed the measured gap by 0.3 eV on average, and was up to about 1 eV too narrow in ionic ones."}, "notes": ["The change that spin–orbit coupling makes to the gap is from HSE06 made self-consistent with it.", "Coordinates of k are in the reciprocal axes of the conventional cell."], "structure": {"cell": {"a": 7.185, "b": 13.425, "c": 6.869}, "sites": [["K", "8j", 0.1592, 0.3562, 0], ["Sn", "4a", 0, 0, 0.25], ["As", "8j", 0.1901, 0.1079, 0]], "relaxed_in": "r²SCAN+rVV10", "starting_structure": "a calculated one, made by putting other elements into a structure from the Materials Project or the Crystallography Open Database and relaxing it with the learned potential PET-OMat"}, "values": {"band_gap_eV": 1.72, "gap_type": "indirect", "valence_top_at": "zone-boundary point k = (0, 1, 0)", "conduction_bottom_at": "Γ", "least_direct_gap_eV": 1.86, "least_direct_gap_at": "zone-boundary point k = (0, 1, 0)", "band_gap_with_spin_orbit_eV": 1.72, "least_direct_gap_with_spin_orbit_eV": 1.79}, "ground_state": {"method": "r²SCAN+rVV10", "program": "dft", "energy_above_hull_meV_per_atom": 14, "band_gap_eV": 1.31, "band_gap_with_spin_orbit_eV": 1.31, "magnetic_order": "none"}, "run_times": {"this_property": ["HSE06 single point with band energies, 2 runs (10 atoms): 9 s (16 k-points, bands at 1 k-point) and 17 s (48 k-points, bands at 4 k-points) on 16 vCPUs.", "HSE06+SOC single point with band energies (10 atoms, 16 k-points, bands at 1 k-point): 29 s on 16 vCPUs (AMD EPYC).", "Together these used 15 vCPU-minutes."]}}